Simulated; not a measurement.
{"formula": "K3AlSe3", "space_group": "P2_1/c", "property": "band gap", "method": {"name": "HSE06, without phonons or spin–orbit coupling, but for the values that name the coupling", "program": "dft", "known_error": "In our tests on 150 semiconductors to which it gave 1 to 4 eV, HSE06 missed the measured gap by 0.3 eV on average, and was up to about 1 eV too narrow in ionic ones."}, "notes": ["HSE06's band edges were sought on its k-mesh, at points where the ground state's bands lie at or near their edges, and where its own levels pointed to a narrower gap. So a place that symmetry doesn't fix is usually taken from those bands, and is only rough.", "Coordinates of k are in the reciprocal axes of the conventional cell."], "structure": {"cell": {"a": 7.998, "b": 12.788, "c": 10.427, "beta": 127.48}, "sites": [["K", "4e", 0.1192, 0.1265, 0.4771], ["K", "4e", 0.1528, 0.0868, 0.8909], ["K", "4e", 0.372, 0.6855, 0.5794], ["Al", "4e", 0.4351, 0.06, 0.3385], ["Se", "4e", 0.1432, 0.1749, 0.1862], ["Se", "4e", 0.3478, 0.6128, 0.8767], ["Se", "4e", 0.3727, 0.5515, 0.2646]], "relaxed_in": "r²SCAN+rVV10", "starting_structure": "a calculated one from the Materials Project"}, "values": {"band_gap_eV": 3.52, "gap_type": "indirect", "valence_top_at": "near k = (0.53, 0, −0.33)", "conduction_bottom_at": "Γ", "least_direct_gap_eV": 3.68, "least_direct_gap_at": "Γ", "band_gap_with_spin_orbit_eV": 3.5}, "ground_state": {"method": "r²SCAN+rVV10", "program": "dft", "energy_above_hull_meV_per_atom": 0, "band_gap_eV": 3.09, "magnetic_order": "none"}, "notes_on_the_results": {"notes": ["The gap with spin–orbit coupling is HSE06's, less the 0.02 eV that the coupling takes from the gap in r²SCAN on this structure."]}, "run_times": {"this_property": ["HSE06 single point with band energies (28 atoms, 8 k-points, bands at 5 k-points): 34 s on 32 vCPUs (AMD EPYC).", "r²SCAN single point (28 atoms, 12 k-points): 19 s on 4 vCPUs (AMD EPYC).", "r²SCAN single point (28 atoms, 48 k-points): 18 s on 16 vCPUs (AMD EPYC).", "r²SCAN single point with band energies, 2 runs (28 atoms, 12 k-points): 14 s (bands at 15 k-points) and 30 s (bands at 49 k-points) on 16 vCPUs (AMD EPYC).", "r²SCAN+SOC single point with band energies (28 atoms, 12 k-points, with a search for the band edges over many further k-points): 34 s on 16 vCPUs (AMD EPYC).", "Together these used 45 vCPU-minutes.", "Of these, the runs added for a study of the band edges with spin–orbit coupling (methods run: r²SCAN, r²SCAN+SOC) used 27 vCPU-minutes.", "A calculation may also rest on runs that weren't added for it."]}}